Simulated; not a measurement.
{"formula": "Ba3MgIn2", "space_group": "P4/mmm", "property": "electric field gradients and quadrupole couplings", "method": {"name": "r²SCAN", "program": "dft", "known_error": "In our tests on 74 crystals, 83 quadrupole couplings of various elements lay typically 10% from the measured ones, and within 25% four times in five, though small ones can be far off."}, "notes": ["The gradients are for atoms at rest. Vzz is the tensor's principal value of largest size. A coupling is the size of eQVzz/h, for the isotope's tabulated quadrupole moment Q (Stone, IAEA, INDC(NDS)-0833, 2021). A site's number counts its element's sites in the structure's order.", "Spin–orbit coupling is left out, which can move the gradients at and beside In. In our tests it moved some heavy elements' by next to nothing, and Bi's in Bi₂Se₃ by over half."], "caution": "Some of these results are doubtful; see the notes after them.", "values": {"sites": {"Ba1": {"Vzz_1e21_V_per_m2": 2.53, "asymmetry": 0.0, "isotope": "137Ba", "quadrupole_coupling_size_MHz": 14.4, "highest_NQR_line_MHz": 7.21}, "Ba2": {"Vzz_1e21_V_per_m2": -2.33, "asymmetry": 0.0, "isotope": "137Ba", "quadrupole_coupling_size_MHz": 13.3, "highest_NQR_line_MHz": 6.65}, "Mg": {"Vzz_1e21_V_per_m2": 0.25, "asymmetry": 0.0, "isotope": "25Mg", "quadrupole_coupling_size_MHz": 1.2, "highest_NQR_line_MHz": 0.36}, "In": {"Vzz_1e21_V_per_m2": -2.05, "asymmetry": 0.0, "Vzz_axis": "along c", "isotope": "115In", "quadrupole_coupling_size_MHz": 38.3, "highest_NQR_line_MHz": 6.39}}}, "structure": {"cell": {"a": 4.281, "c": 13.044}, "sites": [["Ba", "1a", 0, 0, 0], ["Ba", "2g", 0, 0, 0.32], ["Mg", "1d", 0.5, 0.5, 0.5], ["In", "2h", 0.5, 0.5, 0.1626]], "relaxed_in": "r²SCAN", "starting_structure": "a calculated one from the Alexandria database"}, "ground_state": {"method": "r²SCAN", "program": "dft", "energy_above_hull_meV_per_atom": 75, "magnetic_order": "none"}, "notes_on_the_results": {"notes": ["At In, a coarser mesh of k-points changes the gradient by 12%.", "By Löwdin's projections, In's p orbital along the axis of Vzz holds 0.75 electrons, and the two across it 0.65 each on average. These counts move charge from anions to cations, so they compare only between sites with like neighbours, and to about 0.03 electron. In our tests an imbalance of under 0.2 electron followed the gradient poorly.", "At Ba1, Ba2 and Mg, a coarser mesh of k-points may change the gradient by up to a quarter, or by 0.04 × 10²¹ V/m² where it is small."]}, "run_times": {"this_property": ["r²SCAN single point with electric field gradients (6 atoms, 1,800 k-points): 15 s on 16 vCPUs (AMD EPYC).", "r²SCAN single point with electric field gradients (6 atoms, 768 k-points): 14 s on 4 vCPUs (AMD EPYC).", "r²SCAN single point (6 atoms, 384 k-points): 15 s on 4 vCPUs (AMD EPYC).", "Together these used 5.9 vCPU-minutes."]}}